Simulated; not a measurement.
{"formula": "AgNi2AsO6", "space_group": "R3", "property": "effective masses", "method": {"name": "r²SCAN+U without spin–orbit coupling or phonons, as the bare bands' conductivity masses, averaged over each edge's carriers at 300 K", "program": "The DFT code and BoltzTraP2 26.3.1"}, "notes": ["A carrier's mass is the harmonic mean over directions.", "The distance to the next band is the least at one k-point, among the states within 0.1 eV of the edge.", "The moments are held in their order, which a real crystal may have lost at 300 K. Another order, even of nearly the same energy, can halve or double a heavy mass.", "These masses can depend strongly on the U, and with the same U two codes differed by a quarter in one of our tests. Real carriers in such a crystal may hop as small polarons, which are left out.", "The remaining notes are on the crystal's structure and ground state.", "r²SCAN+U can choose the wrong magnetic order, or give one to a crystal that really has none."], "caution": "Some of these results are doubtful; see the notes after them.", "values": {"electron_mass_mₑ": 8.8, "electron_masses_by_direction_mₑ": {"in the ab plane": 6.7, "along c": 26}, "electron_density_of_states_mass_mₑ": 18, "effective_density_of_conduction_states_at_300_K_per_cm3": 1.9e+21, "distance_to_the_next_conduction_band_of_its_spin_eV": 0.16, "hole_mass_mₑ": 8.6, "hole_masses_by_direction_mₑ": {"in the ab plane": 8.6, "along c": 8.6}, "hole_density_of_states_mass_mₑ": 15, "effective_density_of_valence_states_at_300_K_per_cm3": 1.4e+21, "distance_to_the_next_valence_band_of_its_spin_eV": 0.0}, "structure": {"cell": {"a": 5.074, "c": 13.908}, "sites": [["Ag", "3a", 0, 0, 0], ["Ni", "3a", 0, 0, 0.2007], ["Ni", "3a", 0, 0, 0.7111], ["As", "3a", 0, 0, 0.5095], ["O", "9b", 0.0278, 0.346, 0.1141], ["O", "9b", 0.0615, 0.687, 0.2658]], "relaxed_in": "r²SCAN+U (U = 2.4 eV on Ni)", "starting_structure": "a calculated one from the Alexandria database"}, "ground_state": {"method": "r²SCAN+U", "program": "dft", "energy_above_hull_meV_per_atom": 107, "magnetic_order": "antiferromagnetic"}, "notes_on_the_results": {"notes": ["The gap of these bands, 0.46 eV, is well under HSE06's, 1.22, but HSE06 can overstate the gaps of such compounds, so either may be the nearer.", "The real crystal may be a metal, without these band edges.", "The magnetic cell is twice as large as the crystal's primitive cell. That folds the bands, so the next band can be the same one, brought from another wavevector.", "The remaining notes are on the crystal's structure and ground state.", "The crystal has moments on Ag, which has no U, and in our tests on such compounds the gap in r²SCAN+U was typically a third of HSE06's."], "on_the_method": {"known_error": "We have no test on magnets or on bands as narrow as its electrons' and holes', whose masses depend strongly on the functional and the U, and whose real carriers often hop as small polarons."}}, "run_times": {"this_property": ["r²SCAN+U single point with band energies, 6 runs (20 atoms, 256 k-points, spin-polarised): from 14 s (bands at 46 k-points) to 2.2 min (bands at 320 k-points) on 16 vCPUs, summing to 6.6 min.", "BoltzTraP2, band interpolation and Boltzmann transport (20 atoms, 12 bands, 468 irreducible k-points): 7 s on 4 vCPUs (AMD EPYC).", "Together these used 1.8 vCPU-hours."]}}